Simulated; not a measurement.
{"formula": "Y3NiAl3Ge2", "space_group": "P-62m", "property": "surface energy and work function", "of": {"face": "(1 1 -2 0)", "terminations": ["Al, with 2 Y at 0.17 Å beneath it as cut", "2 Al, with NiGe2 at 0.79 Å beneath it as cut"]}, "method": {"name": "r²SCAN on a slab", "program": "dft", "known_error": "In our r²SCAN tests, work functions were 0.2 eV too low on average and up to 0.7 (37 faces of 16 crystals), and five elements' mean surface energies within 21% of measurement; compounds' are untested."}, "notes": ["The slab has no spin, so any moment that Ni would take up at the face is left out.", "The surface stress is rough: in our test on one face of a metal, it went from 0.8 to 1.9 N/m with the mesh and the thickness.", "The slab's two sides differ, so its energy and stress are their means, and any pair of numbers is in the order of the terminations.", "The slab is bare and stoichiometric. A learned potential (PET-OMat) chose its cut and starting positions, from which r²SCAN relaxed it, with its middle held. A reconstruction may have been missed, and no other thickness was tried."], "values": {"mean_surface_energy_J_per_m2": 1.24, "work_function_eV": [2.82, 4.22], "mean_tensile_surface_stress_averaged_over_directions_N_per_m": 0.9, "outer_atoms_move_out_from_slab_middle_A": [{"Al": -0.03}, {"Al": -0.21}]}, "structure": {"cell": {"a": 6.934, "c": 4.165}, "sites": [["Y", "3f", 0.4033, 0, 0], ["Ni", "1a", 0, 0, 0], ["Al", "3g", 0.7736, 0, 0.5], ["Ge", "2d", "1/3", "2/3", 0.5]], "relaxed_in": "r²SCAN", "starting_structure": "a measured one from the Crystallography Open Database", "slab": {"atoms": 27, "thickness_A": 10.4, "surface_cell": {"a": 4.17, "b": 12.01, "gamma": 90.0}}}, "ground_state": {"method": "r²SCAN", "program": "dft", "energy_above_hull_meV_per_atom": 0, "magnetic_order": "none"}, "notes_on_the_results": {"notes": ["The cut breaks 20.0 Y–Al (3.20 to 3.31 Å), 8.0 Al–Ge (2.76 Å), 8.0 Y–Ge (2.97 Å), 8.0 Y–Y (3.66 Å) and 2.0 Y–Ni (2.80 Å) bonds per nm², for the two new faces together."]}, "run_times": {"this_property": ["The learned potential PET-OMat, first guess at the structure, which DFT may not use (9 atoms): 13 s on 4 vCPUs (AMD EPYC).", "The learned potential PET-OMat, screening and relaxations of candidate slabs, 3 runs (at most 112 atoms): from 18 s (1 face) to 3.4 min (11 faces) on 16 vCPUs, summing to 4.5 min.", "r²SCAN relaxation in a fixed cell, 3 runs (27 atoms, cell with vacuum): from 30 s (36 k-points, 4 steps) to 66 s (54 k-points, 5 steps) on 16 vCPUs (AMD EPYC), summing to 2.1 min.", "r²SCAN single point, 3 runs (27 atoms, cell with vacuum): from 22 s (64 k-points) to 63 s (104 k-points) on 16 vCPUs (AMD EPYC), summing to 1.9 min.", "r²SCAN single point, 3 runs (9 atoms): from 22 s (1,024 k-points) to 70 s (1,235 k-points) on 4 vCPUs (AMD EPYC), summing to 2.5 min.", "Together these used 2.5 vCPU-hours.", "These runs were for 3 cuts of its faces together."]}}